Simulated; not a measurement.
{"formula": "BaMg5Ag2", "space_group": "Immm", "property": "optical response and colour of a metal", "method": {"name": "r²SCAN", "program": "dft", "known_error": "In our tests on 21 metals, its reflectance near 633 nm missed the measured one by 4 percentage points in the median, but by 19 to 28 in copper, TiN and AuAl₂, and in an earlier test by 38 in VN."}, "notes": ["The spectrum is that of independent particles, without local fields or spin–orbit coupling. The free electrons' damping isn't calculated, but taken as 0.1 eV. The transitions between bands are smeared by 0.1 eV, and their lifetimes, which would smooth peaks and dips, are left out.", "A reflectance is a flat surface's at normal incidence, and the colour is that of its mirror reflection in daylight. They and ε are means over polarisations. The film is free-standing and has that mean ε, and the sunlight is AM1.5G. The sphere is far smaller than the wavelength, and a value for a range is a mean over photon energy.", "r²SCAN puts the filled d bands of Ag too high, so any transitions from them begin too low, in a true metal by some tenths of an eV.", "The lowest plasmon is taken as the first energy at which ε₁ rises through zero with an ε₂ under 2, or under 5 if that zero is sharp. The strongest peak of energy loss can lie far higher. Over 8 eV ε₁ often grazes zero, so the plasmon can be many eV wide, and another zero could have counted. Its energy hasn't been tested against measurement."], "structure": {"cell": {"a": 4.48, "b": 8.414, "c": 10.876}, "sites": [["Ba", "2a", 0, 0, 0], ["Mg", "2d", 0.5, 0, 0.5], ["Mg", "8l", 0, 0.1846, 0.341], ["Ag", "4j", 0.5, 0, 0.2513]], "relaxed_in": "r²SCAN", "starting_structure": "a calculated one from the Alexandria database"}, "values": {"unscreened_plasma_energy_of_free_electrons_eV": 5.11, "least_unscreened_plasma_energy_over_polarisations_eV": 4.62, "polarisation_of_plasmon_and_onset": "along a", "lowest_plasmon_eV": 8.92, "interband_onset_eV": null, "reflectance_percent": {"450 nm": 69, "550 nm": 73, "633 nm": 75, "650 nm": 75}, "permittivity_at_633_nm": {"ε1": -14, "ε2": 11}, "interband_ε2": {"0.5 eV": 100, "0.75 eV": 55, "1 eV": 33, "1.25 eV": 21, "1.5 eV": 16, "2 eV": 10, "3 eV": 5.4, "5 eV": 1.6}, "plasmonic_quality_−ε1/ε2_at_633_nm": 1.3, "colour_CIELAB": {"L*": 89, "a*": 0, "b*": 3, "C*": 3}, "sunlight_absorbed_by_an_opaque_piece_percent": 23, "daylight_through_a_10_nm_film_percent": 35, "width_of_hyperbolic_range_eV": 0.0, "absorption_of_a_small_sphere_in_water_um2_per_um3": {"400 to 700 nm": 23, "700 to 1350 nm": 3.6}, "mean_interband_ε2_from_800_to_2500_nm": 40}, "ground_state": {"method": "r²SCAN", "program": "dft", "energy_above_hull_meV_per_atom": 25, "magnetic_order": "none"}, "notes_on_the_results": {"notes": ["The free electrons' plasma energy is 5.11 eV (5.8 along a, 4.6 along b and 4.8 along c). The plasmon is given for light polarised along a, where the crystal conducts best. With the transitions between bands, the lowest plasmon lies at 8.92 eV, where that polarisation's ε₁ rises through zero and ε₂, with the free electrons' part, is 0.66.", "Up to 8 eV, the mean ε₂ of the transitions between bands has a local peak of 2.1 at 5.4 eV. For light polarised along a, the ε₂ of the transitions between bands is already over 1 at 0.3 eV, the lowest energy that is looked at, so no onset is given. A clear window, in which it stays under 1 just above the plasmon, is looked for only where the plasmon lies under 5 eV.", "At 633 nm, by axis, ε is −16 + 8.8i along a, −9.5 + 14i along b and −18 + 11i along c. Depending on the polarisation, it reflects 80% along a, 65% along b and 80% along c, a contrast of 16 points by the unrounded values.", "Between 0.5 and 5 eV, a small sphere of it in water absorbs with its most prominent peak at 4.62 eV, where its cross-section for each volume is 244 μm² per μm³ and ε is −3.1 + 1.8i for the polarisation that absorbs most. The sphere's plasmon needs ε₁ near −3.5 and a small ε₂."]}, "run_times": {"this_property": ["r²SCAN single point with independent-particle optics (8 atoms, 288 k-points, 144-point k-mesh for the optics, 113 bands, k·p interpolation between the k-points): 54 s on 4 vCPUs (AMD EPYC)."]}}